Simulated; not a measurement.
{"formula": "Rb2KPb2F7", "space_group": "C2/m", "property": "band gap", "method": {"name": "HSE06, without phonons or spin–orbit coupling, but for the values that name the coupling", "program": "dft", "known_error": "In our tests on ten halides of Tl or Pb, HSE06 without spin–orbit coupling missed the measured gap by 0.3 eV on average, either way."}, "notes": ["The change that spin–orbit coupling makes to the gap is from HSE06 made self-consistent with it.", "In our tests on five halides of Tl or Pb, HSE06's gap with the coupling was 0.4 to 1.0 eV narrower than the measured one.", "Coordinates of k are in the reciprocal axes of the conventional cell."], "values": {"band_gap_eV": 4.89, "gap_type": "indirect", "valence_top_at": "zone-boundary point k = (0, 1, 0)", "conduction_bottom_at": "Γ", "least_direct_gap_eV": 5.69, "least_direct_gap_at": "zone-boundary point k = (0.5, 0.5, 0)", "band_gap_with_spin_orbit_eV": 4.66, "least_direct_gap_with_spin_orbit_eV": 4.78}, "structure": {"cell": {"a": 5.862, "b": 7.266, "c": 12.355, "beta": 102.22}, "sites": [["Rb", "4i", 0.1886, 0, 0.3769], ["K", "2a", 0, 0, 0], ["Pb", "4i", 0.404, 0, 0.8028], ["F", "2b", 0, 0.5, 0], ["F", "4i", 0.2814, 0, 0.6007], ["F", "8j", 0.0918, 0.1857, 0.8146]], "relaxed_in": "r²SCAN", "starting_structure": "a calculated one from the Alexandria database"}, "ground_state": {"method": "r²SCAN", "program": "dft", "energy_above_hull_meV_per_atom": 68, "band_gap_eV": 4.21, "band_gap_with_spin_orbit_eV": 3.94, "magnetic_order": "none"}, "run_times": {"this_property": ["HSE06 single point with band energies, 2 runs (12 atoms): 13 s (18 k-points, bands at 3 k-points) and 19 s (30 k-points, bands at 7 k-points) on 16 vCPUs (Intel Xeon).", "HSE06+SOC single point with band energies (12 atoms, 18 k-points, bands at 3 k-points): 2.2 min on 16 vCPUs (Intel Xeon).", "Together these used 43 vCPU-minutes."]}}